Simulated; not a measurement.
{"formula": "Ag2B2Se3S", "space_group": "C2", "property": "surface energy and band edges", "of": {"face": "(2 1 0)", "terminations": ["Se, with AgB2Se at 0.31 Å beneath it as cut", "S, with Ag at 0.11 Å beneath it as cut"]}, "method": {"name": "r²SCAN on a slab, with HSE06 for the band edges that are marked so", "program": "dft", "known_error": "In our tests on ten faces, ionisation energies were on average 0.4 eV off in HSE06 and 0.8 in r²SCAN, and up to 1.1 and 1.7 too low (MgO), and seven faces' affinities 0.3 and 0.4 eV off on average, and up to 0.9 and 1.2; the surface energy is untested."}, "notes": ["The band edges are the crystal's own, and leave out the face's states in the gap, which either side may hold.", "The cut breaks 3.6 Ag–Se (2.61 to 2.70 Å), 3.6 B–Se (2.09 to 2.10 Å), 1.2 Ag–S (2.58 Å) and 1.2 B–S (1.92 Å) bonds per nm², besides 1.2 Ag–Ag (3.20 Å) contacts, for the two new faces together.", "The slab's two sides differ, so its energy and stress are their means, and any pair of numbers is in the order of the terminations.", "The slab is bare and stoichiometric. A learned potential (PET-OMat) chose its cut and starting positions, from which r²SCAN relaxed it, with its middle held. A reconstruction may have been missed.", "The remaining notes are on the crystal's structure and ground state.", "r²SCAN puts Cu's and Ag's filled d levels too high, so such a compound's gap is typically 0.6 to 1.1 eV too narrow, and can close."], "caution": "The crystal's structure or ground state is in some doubt; see the notes after the results.", "values": {"mean_surface_energy_J_per_m2": 0.27, "ionisation_energy_eV": [5.65, 5.53], "electron_affinity_eV": [3.58, 3.46], "ionisation_energy_hse06_eV": [5.98, 5.86], "electron_affinity_hse06_eV": [3.42, 3.3], "empty_surface_states_below_conduction_bottom_eV": 0.7, "mean_tensile_surface_stress_averaged_over_directions_N_per_m": 0.7, "outer_atoms_move_out_from_slab_middle_A": [{"Se": 0.25}, {"S": 0.2}]}, "structure": {"cell": {"a": 10.327, "b": 5.816, "c": 5.63, "beta": 120.14}, "sites": [["Ag", "4c", 0.1112, 0, 0.8799], ["B", "4c", 0.1215, 0.4686, 0.3835], ["Se", "2a", 0, 0.6316, 0], ["Se", "4c", 0.2601, 0.2323, 0.3364], ["S", "2b", 0, 0.3084, 0.5]], "relaxed_in": "r²SCAN", "starting_structure": "a guess, made by putting other elements into a known structure and scaling its cell", "slab": {"atoms": 72, "thickness_A": 15.9, "surface_cell": {"a": 5.63, "b": 14.67, "gamma": 88.3}}}, "ground_state": {"method": "r²SCAN", "program": "dft", "energy_above_hull_meV_per_atom": 64, "magnetic_order": "none"}, "notes_on_the_results": {"notes": ["The remaining notes are on the crystal's structure and ground state.", "The crystal's relaxation moved far from the starting structure."]}, "run_times": {"this_property": ["The learned potential PET-OMat, first guess at the structure, which DFT may not use (8 atoms): 8 s on 4 vCPUs (AMD EPYC).", "The learned potential PET-OMat, screening and relaxations of candidate slabs, 5 runs (at most 128 atoms): from 90 s (1 face) to 6.8 min (14 faces) on 16 vCPUs (AMD EPYC), summing to 14 min.", "r²SCAN single point, 16 runs (cell with vacuum): from 14 s (24 atoms, 16 k-points) to 57 s (80 atoms, 8 k-points) on 16 vCPUs (AMD EPYC), summing to 8.1 min.", "r²SCAN single point, 7 runs: from 10 s (8 atoms, 80 k-points) to 25 s (24 atoms, 9 k-points, cell with vacuum) on 4 vCPUs (AMD EPYC), summing to 1.9 min.", "r²SCAN relaxation in a fixed cell, 8 runs (cell with vacuum): from 16 s (24 atoms, 9 k-points, 6 steps) to 94 s (72 atoms, 6 k-points, 7 steps) on 16 vCPUs (AMD EPYC), summing to 7.0 min.", "r²SCAN single point with band energies, 4 runs (cell with vacuum): from 60 s (40 atoms, 16 k-points, bands at 38 k-points) to 3.2 min (80 atoms, 8 k-points, bands at 18 k-points) on 16 vCPUs (AMD EPYC), summing to 9.4 min.", "r²SCAN single point with band energies, 2 runs (8 atoms, bands at 1 k-point): 8 s (4×4×4 k-mesh) and 8 s (48 k-points) on 4 vCPUs (AMD EPYC).", "HSE06 single point with band energies (8 atoms, 4×4×4 k-mesh, bands at 2 k-points): 22 s on 16 vCPUs (AMD EPYC).", "HSE06 single point, 3 runs (cell with vacuum): from 42 s (24 atoms, 9 k-points) to 2.6 min (48 atoms, 6 k-points) on 16 vCPUs (AMD EPYC), summing to 5.0 min.", "Together these used 12 vCPU-hours.", "These runs were for 8 cuts of its faces together."]}}